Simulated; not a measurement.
{"formula": "NaFeP2O8", "space_group": "P-1", "property": "Bader charges", "method": {"name": "r²SCAN+U (U = 2.5 eV on Fe), with Bader's analysis of the density", "program": "our DFT code", "known_error": "In our tests on over 100 crystals, our DFT code's and VASP's mean charges of an element differed by 0.01 e in the median, and by about 0.3 e at most, in perchlorates, where our DFT code's match a calculation with all the electrons."}, "notes": ["Sites are numbered by element in the order of the structure's list, and are given only where an element's atoms differ by 0.05 e or more.", "A Bader charge is not an oxidation state: in a salt it's usually smaller, and in an alloy it also counts how the atoms share the space.", "Our own script averages the atoms' charges, and gives any maximum of the density on a bond between two like atoms of a non-metal or metalloid to those atoms.", "The remaining notes are on the crystal's structure and ground state.", "In our tests on oxides, the gap in r²SCAN with a U missed measured ones by 0.5 eV on average, and was about as often too wide as too narrow.", "r²SCAN+U can choose the wrong magnetic order, or give one to a crystal that really has none."], "caution": "The crystal's structure or ground state is in some doubt; see the notes after the results.", "structure": {"cell": {"a": 4.955, "b": 5.173, "c": 6.457, "alpha": 90.28, "beta": 97.99, "gamma": 117.9}, "sites": [["Na", "1a", 0, 0, 0], ["Fe", "1b", 0, 0, 0.5], ["P", "2i", 0.3086, 0.6244, 0.2665], ["O", "2i", 0.1671, 0.7599, 0.3911], ["O", "2i", 0.1679, 0.6074, 0.0148], ["O", "2i", 0.23, 0.3115, 0.3114], ["O", "2i", 0.3527, 0.1801, 0.7457]], "relaxed_in": "r²SCAN+U (U = 2.5 eV on Fe)", "starting_structure": "a guess, made by putting other elements into a known structure and scaling its cell"}, "values": {"mean_charges_e": {"Na": 0.91, "Fe": 2.09, "P": 3.86, "O": -1.34}, "charges_of_unlike_sites_e": {"O1": -1.51, "O2": -0.82, "O3": -1.52, "O4": -1.5}, "mean_basin_volumes_Å3": {"Na": 8.5, "Fe": 7.4, "P": 2.9, "O": 15.3}}, "ground_state": {"method": "r²SCAN+U", "program": "our DFT code", "energy_above_hull_meV_per_atom": 106, "magnetic_order": "antiferromagnetic"}, "notes_on_the_results": {"notes": ["The remaining notes are on the crystal's structure and ground state.", "The crystal's relaxation began in space group P-3 with 12 atoms in the primitive cell, and didn't keep that symmetry.", "The pattern of the opposed spins is in doubt, since the order that was lowest in rougher runs seems to lack a change of structure by which the ground state gained."]}, "run_times": {"this_property": ["Our DFT code, r²SCAN+U single point with Bader charges (24 atoms, 140 k-points, spin-polarised): 57 s on 16 vCPUs (Intel Xeon)."]}}